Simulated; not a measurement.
{"formula": "Ti5TaNb2", "space_group": "Cm", "property": "Bader charges", "method": {"name": "r²SCAN, with Bader's analysis of the density", "program": "our DFT code", "known_error": "In our tests on over 100 crystals, our DFT code's and VASP's mean charges of an element differed by 0.01 e in the median, and by about 0.3 e at most, in perchlorates, where our DFT code's match a calculation with all the electrons."}, "notes": ["Sites are numbered by element in the order of the structure's list, and are given only where an element's atoms differ by 0.05 e or more.", "A Bader charge is not an oxidation state: in a salt it's usually smaller, and in an alloy it also counts how the atoms share the space.", "Our own script averages the atoms' charges, and gives any maximum of the density on a bond between two like atoms of a non-metal or metalloid to those atoms.", "Electrons between the atoms, as in an electride, count as an atom's unless the density has a maximum there.", "The values leave out spin–orbit coupling."], "structure": {"cell": {"a": 8.789, "b": 6.719, "c": 6.426, "beta": 132.47}, "sites": [["Ti", "2a", 0, 0, 0], ["Ti", "4b", 0.2018, 0.2518, 0.9052], ["Ti", "4b", 0.2447, 0.2526, 0.4882], ["Ta", "2a", 0.4516, 0, 0.4028], ["Nb", "2a", 0.4889, 0, 0.9849], ["Nb", "2a", 0.9596, 0, 0.4133]], "relaxed_in": "r²SCAN", "starting_structure": "a calculated one from the Alexandria database"}, "values": {"mean_charges_e": {"Ti": 0.68, "Ta": -1.49, "Nb": -0.96}, "charges_of_unlike_sites_e": {"Ti1": 0.56, "Ti2": 0.7, "Ti3": 0.72}, "mean_basin_volumes_Å3": {"Ti": 13.3, "Ta": 26.4, "Nb": 23.5}}, "ground_state": {"method": "r²SCAN", "program": "our DFT code", "energy_above_hull_meV_per_atom": 92, "magnetic_order": "none"}, "run_times": {"this_property": ["Our DFT code, r²SCAN single point with Bader charges (8 atoms, 648 k-points): 27 s on 16 vCPUs (AMD EPYC)."]}}